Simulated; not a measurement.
{"formula": "Hf3TiO8", "space_group": "P-1", "property": "point defect", "of": {"defect": "Nb on Ti's site"}, "method": {"name": "r²SCAN supercell at one k-point, searched from several starting structures in PBEsol, relaxed in VASP, given its energies by single points in our DFT code, corrected for its size, and set against HSE06's band edges, with VASP's changes of energy in a larger supercell of 192 atoms", "program": "VASP 6.6.1 for the supercells' structures, with our DFT code for their energies, our DFT code for the band edges and the permittivity, and pydefect 0.10.1 for the correction", "known_error": "Twenty donors' levels were 0.15 eV from measured ones on average, but the seven deeper than 0.1 eV were 0.4 off and the worst 1.4; formation energies were 0.5 eV off for Schottky and Frenkel pairs, nearly all in halides, and a like calculation of neutral oxygen vacancies was 0.8 eV off; those tests had no larger supercell. All those tests but the oxygen vacancies' had VASP's energies for the supercells, and not our DFT code's. The cells weren't relaxed again in our DFT code, which would usually change the energies only slightly. A capture's relaxation and emission peak are more sensitive to that."}, "notes": ["Charges from +1 to −1 were calculated, in a supercell of 96 atoms whose images lie 10.5 Å apart. There, at one mean-value k-point, away from Γ, VASP relaxed 18 defect structures with PBEsol, and then, with r²SCAN, the best at each charge that the defect held. A relaxation stops, often at its first step in the second functional, once it is predicted to gain under 4 meV more in the first or 8 meV in the second, and that gain is counted. One that runs out of steps may have up to 50 meV left. The size correction (after Kumagai and Oba) uses a static permittivity of 18 to 30 by axis.", "The remaining notes are on the crystal's structure and ground state.", "In a wide-gap oxide of Ti, V, Nb, Ta, Mo or W, the gap in r²SCAN is typically 0 to 15% below the measured edge of absorption, by our tests."], "caution": "Some of these results are doubtful; see the notes after them.", "structure": {"cell": {"a": 5.044, "b": 5.26, "c": 10.203, "alpha": 90.66, "beta": 90.83, "gamma": 99.17}, "sites": [["Hf", "2i", 0.2154, 0.2859, 0.4804], ["Hf", "2i", 0.2183, 0.2916, 0.9786], ["Hf", "2i", 0.2201, 0.794, 0.7704], ["Ti", "2i", 0.2484, 0.7938, 0.2731], ["O", "2i", 0.0391, 0.0346, 0.6243], ["O", "2i", 0.0505, 0.0217, 0.1219], ["O", "2i", 0.0613, 0.533, 0.6248], ["O", "2i", 0.0633, 0.5293, 0.1342], ["O", "2i", 0.4273, 0.6471, 0.407], ["O", "2i", 0.426, 0.6567, 0.9168], ["O", "2i", 0.4337, 0.137, 0.3383], ["O", "2i", 0.4449, 0.16, 0.8323]], "relaxed_in": "r²SCAN", "starting_structure": "an ordered model of a disordered alloy, made by putting other elements into a structure from the Materials Project or the Crystallography Open Database and relaxing it with the learned potential PET-OMat"}, "values": {"host_band_gap_eV": 4.59, "stable_charges": [1, 0], "further_charges_may_be_stable": true, "transition_levels": [{"charges": "+1/0", "above_valence_band_eV": 3.87, "below_conduction_band_eV": 0.72}], "formation_energy_with_fermi_level_at_valence_band_top_eV": {"+1": -3.51, "0": 0.35, "-1": 5.89}, "formation_energy_with_fermi_level_in_mid_gap_eV": -1.22, "growth_for_these_energies": {"favours_the_defect": "most", "chemical_potentials_from_elements_at_0_K_eV": {"Nb": -2.4, "Ti": -3.81}, "in_equilibrium_with": ["the phases into which the crystal would decompose, in its place", "solid TiO₂ from the Materials Project", "solid Ti₁₅NbO₃₂ from the Materials Project"]}, "unpaired_electrons": {"+1": 0, "0": 1}, "capture_of_a_carrier": {"charge_before": 0, "captures": "hole", "zero_phonon_line_eV": 3.86, "relaxation_energy_eV": null, "mean_phonon_energy_meV": null, "huang_rhys_factor": null, "classical_barrier_to_nonradiative_capture_eV": null, "emission_peak_if_radiative_eV": null, "emission_width_at_300_K_eV": null}}, "ground_state": {"method": "r²SCAN", "program": "our DFT code", "energy_above_hull_meV_per_atom": 27, "magnetic_order": "none"}, "notes_on_the_results": {"notes": ["Aligned by the mean electrostatic potential, HSE06's valence-band top lies 0.67 eV below r²SCAN's, and its conduction-band bottom 0.63 eV above r²SCAN's, whose gap is 3.29 eV with the supercell's settings. These values leave out spin–orbit coupling, which hardly changes the ground state's gap. Unless it is said below, a deep level stays put while those edges move, so its depth changes by that edge's shift.", "The formation energies and levels are from single points in our DFT code with r²SCAN, at the same k-point, on the structures that VASP relaxed: the perfect cell's and the defect's at charges of +1, 0 and −1. The elements' energies are our DFT code's too, as the chemical potentials are. The structures, the spins, the orbitals that decide which states count, the changes in the larger supercell and the relaxation that follows a capture are VASP's. So are r²SCAN's own gap and band edges above, and the energy by which the perfect crystal traps a carrier, which therefore compares only roughly with the energies here.", "With r²SCAN, VASP also relaxed the states that are stable or nearly so in a larger supercell, of 192 atoms whose images lie 13.4 Å apart, and corrected them likewise. That changed their energies by +0.02 eV at +1 and 0.00 eV at 0. The results include those changes, while the structures, the relaxation that follows a capture and any other state's energy are the first cell's. Counting from the valence-band top, the first cell alone gave (+1/0) at 3.88 eV.", "At a charge of +1, it has 7 O at 1.94 to 2.25 Å, where Ti had 7 O at 1.87 to 2.39 Å. At a charge of 0, with one unpaired electron and 82% of the atoms' spin on one Nb, it has 7 O at 2.00 to 2.27 Å, where Ti had 7 O at 1.87 to 2.39 Å.", "These energies put the crystal 27 meV per atom above its competing phases of other formulas, which is within the functional's error, so it is taken as level with them, which narrows the chemical potentials' range or fixes them.", "At a charge of 0 the defect can capture a hole from the valence-band top, which frees 3.86 eV. The energy that the atoms then give to phonons is too sensitive to the small forces that were left on the initial structure, so it isn't given, and nor is what follows from it. Any error in HSE06's gap passes into these energies. Transitions within Nb's own d or f shells weren't calculated. The hole is taken from its band's edge, though by this method it first traps itself in this crystal, by 0.32 eV, which would lower the zero-phonon line by as much.", "Where Nb has a partly filled d or f shell, its levels are less sure, since r²SCAN misplaces such a shell. At a charge of −1 the extra electrons spread widely from each of the search's usual starting structures that settled in PBEsol, whose conduction band lies too low. A DX centre isn't ruled out.", "O₂ is taken as no richer than at 1000 K and 1 bar, and all else is at 0 K. With the Fermi level less than 3.51 eV above the valence-band top its energy is below zero, so it would form until it had pushed the Fermi level back.", "At a charge of −1, where it isn't stable, the last carriers may be the band's own, which only so small a cell holds near the defect. Only the nearest neighbours are listed, so longer bonds may be left out. In such a compound of Ti, HSE06's gap may be too wide as well as too narrow, and the levels' depths err with it. The edges' error also passes into the formation energies of charged states, and of those with a shallow or localised carrier."]}, "run_times": {"this_property": ["Our DFT code, r²SCAN single point, 5 runs: from 21 s (24 atoms, 40 k-points) to 5.3 min (96 atoms, 1 k-point, spin-polarised) on 4 vCPUs (Intel Xeon), summing to 12 min.", "Our DFT code, HSE06 single point with band energies (24 atoms, 18 k-points, bands at 7 k-points): 2.8 min on 16 vCPUs (AMD EPYC).", "Our DFT code, r²SCAN single point with band energies (24 atoms, 72 k-points, bands at 4 k-points): 32 s on 4 vCPUs (Intel Xeon 6975P-C).", "Our DFT code, r²SCAN DFPT Γ-point phonons, permittivity and Born charges with their ground state (24 atoms, 40 k-points, further k-points of its own for the field's response): 3.3 min on 16 vCPUs (Intel Xeon).", "pydefect, finite-size charge corrections, 21 runs: 2 to 4 s each on 4 vCPUs, summing to 48 s.", "Its runs, timed or not, include those on the perfect crystal, and any on an element, but not those behind its hull of competing phases."]}}